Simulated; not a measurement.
{"formula": "La10Si8O3", "space_group": "P6/mmm", "property": "dilute substitutional solute", "of": {"solute": "N", "on_the_site_of": "O"}, "method": {"name": "r²SCAN supercell, relaxed in a fixed cell and corrected for its strain", "program": "dft", "known_error": "In pure non-magnetic metals, plain r²SCAN missed 22 measured heats of solution by 0.13 eV on average and up to 0.5, 32 changes of volume by 0.6 Å³ and up to 3.8, with transition metals' the worst, and 18 bindings with a vacancy by 0.07 eV and up to 0.2, and all three heats at saturation were 0.3 to 0.7 eV too high; no compound was checked."}, "notes": ["One atom of N took the place of one of O in a supercell of 63 atoms that repeats every 11.0 Å, and the atoms were relaxed in the fixed cell."], "structure": {"cell": {"a": 10.982, "c": 4.679}, "sites": [["La", "1a", 0, 0, 0], ["La", "3g", 0.5, 0, 0.5], ["La", "6l", 0.2097, 0.4194, 0], ["Si", "2d", "1/3", "2/3", 0.5], ["Si", "6k", 0.2172, 0, 0.5], ["O", "3f", 0.5, 0, 0]], "relaxed_in": "r²SCAN", "starting_structure": "a measured one from the Crystallography Open Database"}, "values": {"replaces": "O", "heat_of_solution_from_its_element_eV": -2.88, "chemical_potential_of_the_replaced_atom_for_that_heat_from_its_element_eV": -5.82, "heat_of_solution_at_saturation_eV": -0.24, "change_of_volume_Å3_per_solute_atom": 3.1}, "ground_state": {"method": "r²SCAN", "program": "dft", "energy_above_hull_meV_per_atom": 8, "magnetic_order": "none"}, "notes_on_the_results": {"notes": ["Its heat of solution on O is −2.88 eV, counted from N₂ molecules, so dissolving it gives off heat. That is for the growth of the host that favours the solute most, with a chemical potential, counted from the element at 0 K, of −5.82 eV for O, in equilibrium with solid La₂O₃ from the Materials Project, solid LaSi from the Materials Project and solid La₄Si₃ (structure by analogy). At saturation the heat on O is −0.24 eV, with chemical potentials, counted from the elements at 0 K, of −2.56 eV for N and −5.74 eV for O, in equilibrium with solid La₂O₃ from the Materials Project, solid LaSi from the Materials Project and solid La₁₀Si₈N₃ (structure by analogy). That heat depends on how stable solid La₁₀Si₈N₃ really is, for which only a predicted structure was used. With little or no cost even then, it may dissolve far beyond the dilute limit, or form a compound that isn't listed. The other elements' sites weren't calculated, and may be cheaper.", "Relaxing moves the nearest atoms: 2 La by under 0.01 Å. The N ends 0.27 Å off the site, and as nearest neighbours has 4 La at 2.37 to 2.52 Å. By the cell's stress and the host's bulk modulus, each atom of N would swell the crystal by 3.1 Å³, or 13% of a mean atom's volume. The solute is set against the supercell relaxed without it, which lies 0.08 eV under the undistorted crystal. This state has no moments, and no run started with one on the solute.", "No site between the atoms was calculated. The cell was relaxed again after the N had been pushed 0.3 Å off its place, so that no symmetry could hold it. That lowered the cell's energy by 0.23 eV for the lone N on O, and the results above are for that form. A lower form may still have been missed. Zero-point motion and the entropy of vibrations are left out."]}, "run_times": {"this_property": ["Choice of a supercell: 3 s on 16 vCPUs (AMD EPYC).", "r²SCAN single point, 6 runs: from 15 s (21 atoms, 324 k-points) to 4.5 min (63 atoms, 108 k-points) on 16 vCPUs (AMD EPYC), summing to 10 min.", "r²SCAN relaxation in a fixed cell, 4 runs (63 atoms, 18 k-points): from 34 s (4 steps) to 2.5 min (7 steps) on 16 vCPUs (AMD EPYC), summing to 5.5 min.", "Together these used 4.3 vCPU-hours.", "Its runs, timed or not, include those on the perfect crystal, but not any shared ones behind its elements' energies and its competing phases."]}}